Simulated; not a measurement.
{"material": "P6₃/mcm Ti₅Si₃(10-10) on P-31m Ta₂N(10-10)", "family": "joints between two conductors", "design": {"substrate": "Ta2N", "film": "Ti5Si3", "fit": 1}, "method": "One abrupt interface between two stoichiometric slabs in vacuum, at 0 K, with the film strained to the substrate. Each crystal was relaxed beforehand in r²SCAN+rVV10 in VASP. The learned potential PET-MAD ranked its faces and endings, and with D3 chose the arrangement, and but for a ferromagnet set the film's thinning and inner displacements and each slab's far face, which DFT holds as they are. r²SCAN+rVV10 in our DFT code (PAW, 480 eV, dipole correction) relaxed up to 6 Å on each side of the interface, and the same atoms of each slab alone, for up to three pairs of endings. The values are those of the pair with the highest work of separation less what its two cuts cost in the potential.", "check_against_measurements": {"summary": "The works were compared with published values for 30 pairs. The 6 pairs of solid elements, whose values rest on estimated surface energies, were 0.27 J/m² off (root mean square), but the 24 of a metal on a carbide, nitride or boride, mostly measured as liquid drops and then raised by 28% (the median by which the solid metals' calculated surface energies exceed their liquids' measured surface tensions), were 1.3 J/m² too high on average, and their differences hardly beat predicting none (1.15 against 1.26 J/m²). The work functions of 41 faces, nearly all of elements, were 0.31 eV off, and 0.11 eV too low on average. Works between other compounds, and the distance, are unchecked. About a fifth of the library was added after this comparison: most of its magnets, ordered alloys and semimetals, every crystal of over 24 atoms, and those with Pr, Nd or a noble gas.", "properties": {"work of separation": {"bar": "missed, with an error in a change of 1.18 J/m², against a bar of 0.45 and 1.44 for predicting no change", "least_change_taken_as_resolved": "1.45 J/m²"}, "contact potential": {"bar": "missed, with an error in a change of 0.41 eV, against a bar of 0.30 and 0.82 for predicting no change", "least_change_taken_as_resolved": "0.45 eV"}}}, "known_limit": "Where a line on other endings gives only their values, their warnings weren't printed. Such an ending may have a field, charge in its bands, next to no gap or rearranged atoms, as about half of those in a test of junctions did.", "warnings": ["Nothing tests whether the two crystals would react, or whether this interface could be grown. Other faces, endings or oxygen contents can give very different values."], "substrate": {"formula": "Ta2N", "space_group": "P-31m", "lattice_lengths_A": [5.279, 5.279, 4.923], "face": "(10-10)", "cells_in_the_ending": 1, "outer_planes_before_relaxing": "Ta₂N, Ta₂N at 1.5 Å", "bare_work_function_eV": 4.26}, "film": {"formula": "Ti5Si3", "space_group": "P6_3/mcm", "lattice_lengths_A": [7.44, 7.44, 5.104], "face": "(10-10)", "cells_in_the_ending": 1, "outer_planes_before_relaxing": "Ti₂, Ti₂ at 0.5 Å, Si₂ at 0.9 Å, Si₂ at 2.3 Å", "bare_work_function_eV": 3.65}, "fit": "2 cells of Ti₅Si₃(10-10) on 3 of Ta₂N(10-10), with [0001] along [1-210], in 78.0 Å² and 145 atoms; the film is strained by +3.4% and −0.7% in the plane and −0.3% along its normal", "values": {"work_of_separation_J_per_m2": 4.57, "shortest_distance_across_A": 2.05, "contact_potential_eV": -0.61}, "standard_errors": {}, "definitions": {"work_of_separation_J_per_m2": "The energy to part the interface into two relaxed slabs, with the film still strained.", "shortest_distance_across_A": "The shortest distance between an atom of the substrate and one of the film.", "contact_potential_eV": "The film's work function less the substrate's, on the bare faces that join."}, "search": ["the learned potential PET-MAD, with D3's dispersion, relaxed 48 placings of 3 pairs of endings, and has a work of separation of 4.71 J/m² for this one", "Ta₂N ends, before relaxing and in one cell of its face, in Ta₂N, Ta₂N at 1.5 Å", "Ti₅Si₃ ends, before relaxing and in one cell of its face, in Ti₂, Ti₂ at 0.5 Å, Si₂ at 0.9 Å, Si₂ at 2.3 Å"], "other_endings": ["in the same DFT with Ti₅Si₃ ending in Si₂, Ti₂ at 0.4 Å, Ti₂ at 0.9 Å, Ti₂Si₂ at 2.5 Å, which ranks 0.88 J/m² behind: contact potential +0.42 eV and work of separation 3.72 J/m²", "in the same DFT with Ti₅Si₃ ending in Ti₂Si₂, Ti₂ at 1.6 Å, Ti₂ at 2.1 Å, Si₂ at 2.5 Å, which ranks 0.90 J/m² behind: contact potential −0.27 eV and work of separation 3.67 J/m²"], "bonding": "shortest distance across 2.05 Å (Ti–N, the film's atom first); contacts within 1.17 times their covalent radii and 0.7 Å of both atoms' shortest: Ti–N 6.4 per nm² at 2.05–2.43 Å, Si–Ta 5.1 per nm² at 2.56–2.71 Å, Ti–Ta 10.3 per nm² at 2.64–3.37 Å", "structure": {"cell_A": [[0.0, 5.279, 0.0], [-14.77, 0.0, 0.0], [0.0, 0.0, 38.4]], "symbols": "Ta Ta N Ta Ta N Ta Ta N Ta Ta N Ta Ta N Ta Ta N Ta Ta N Ta Ta N Ta Ta N Ta Ta N Ta Ta N Ta Ta N Ta Ta N Ta Ta N Ta Ta N Ta Ta N Ta Ta N Ta Ta N Ta Ta N Ta Ta N Ta Ta N Ta Ta N Ta Ta N Ta Ta N Ta Ta N Ta Ta N Ta Ta N Ti Ti Si Si Ti Ti Ti Ti Si Si Si Si Ti Ti Ti Ti Ti Ti Si Si Ti Ti Ti Ti Si Si Si Si Ti Ti Ti Ti Ti Ti Si Si Ti Ti Ti Ti Si Si Si Si Ti Ti Ti Ti Ti Ti Si Si Ti Ti Ti Ti Si Si Si Si Ti Ti Ti Ti", "substrate_atoms": 81, "positions_from_the_learned_potential_A": [[-8.42, 4.35, 6.82], [-6.36, 0.93, 6.83], [-7.39, 2.64, 6.68], [-6.13, 3.54, 8.2], [-8.64, 1.74, 8.21], [-9.85, 0.0, 8.14], [-6.14, 0.86, 9.73], [-8.64, 4.42, 9.73], [-7.38, 2.64, 9.73], [-8.63, 1.77, 11.26], [-6.14, 3.51, 11.26], [-7.38, 5.28, 11.26], [-6.14, 0.88, 12.78], [-8.63, 4.4, 12.78], [-9.85, 2.64, 12.78], [-6.14, 3.5, 14.32], [-8.64, 1.74, 14.32], [-7.39, 5.26, 14.32], [-8.65, 4.33, 15.83], [-6.15, 0.84, 15.83], [-7.38, 2.6, 15.85], [-6.13, 3.44, 17.42], [-8.56, 1.61, 17.4], [-9.83, 5.23, 17.38], [-6.08, 0.77, 18.89], [-8.74, 4.08, 18.87], [-7.38, 2.43, 18.97], [-3.5, 4.35, 6.82], [-1.43, 0.93, 6.83], [-2.46, 2.64, 6.68], [-1.21, 3.54, 8.2], [-3.71, 1.74, 8.21], [-4.92, 0.0, 8.14], [-1.22, 0.86, 9.73], [-3.71, 4.42, 9.73], [-2.46, 2.64, 9.73], [-3.7, 1.77, 11.26], [-1.22, 3.51, 11.26], [-2.46, 5.28, 11.26], [-1.21, 0.88, 12.78], [-3.71, 4.4, 12.78], [-4.92, 2.64, 12.78], [-1.21, 3.52, 14.31], [-3.7, 1.76, 14.3], [-2.45, 5.28, 14.31], [-3.73, 4.39, 15.8], [-1.22, 0.9, 15.82], [-2.44, 2.67, 15.84], [-1.19, 3.6, 17.39], [-3.75, 1.77, 17.31], [-4.92, 5.24, 17.33], [-1.24, 1.07, 18.83], [-3.55, 4.43, 18.74], [-2.52, 2.67, 18.81], [-13.35, 4.35, 6.82], [-11.28, 0.93, 6.83], [-12.31, 2.64, 6.68], [-11.06, 3.54, 8.2], [-13.56, 1.74, 8.21], [-0.0, 0.0, 8.14], [-11.06, 0.86, 9.73], [-13.56, 4.42, 9.73], [-12.31, 2.64, 9.73], [-13.55, 1.77, 11.26], [-11.07, 3.51, 11.26], [-12.31, 5.28, 11.26], [-11.06, 0.88, 12.78], [-13.56, 4.4, 12.78], [0.0, 2.64, 12.78], [-11.06, 3.53, 14.31], [-13.55, 1.78, 14.31], [-12.3, 0.02, 14.31], [-13.57, 4.45, 15.81], [-11.04, 0.91, 15.83], [-12.32, 2.68, 15.82], [-11.14, 3.6, 17.36], [-13.58, 1.87, 17.38], [-14.77, 0.09, 17.37], [-11.1, 1.04, 18.77], [-13.44, 4.61, 18.84], [-12.36, 2.78, 18.91], [-5.34, 0.06, 31.64], [-1.9, 2.71, 31.64], [-2.78, 0.06, 31.72], [-4.46, 2.7, 31.72], [-0.86, 0.06, 30.13], [-6.38, 2.7, 30.13], [-3.62, 1.38, 29.59], [-3.62, 4.02, 29.59], [-1.37, 2.7, 29.21], [-5.88, 0.06, 29.21], [-2.17, 0.06, 27.84], [-5.07, 2.7, 27.83], [-14.7, 1.38, 27.45], [-14.7, 4.02, 27.45], [-2.69, 2.7, 26.94], [-4.55, 0.05, 26.94], [-1.78, 5.21, 25.36], [-5.41, 2.84, 25.31], [-6.5, 0.21, 25.35], [-0.73, 2.53, 25.33], [-4.52, 0.32, 23.79], [-2.6, 2.7, 23.55], [-7.37, 1.7, 23.24], [-7.09, 4.33, 23.2], [-5.03, 2.77, 22.74], [-2.08, 0.05, 22.89], [-5.96, 0.74, 21.44], [-1.24, 1.88, 21.43], [-3.68, 1.95, 20.42], [-3.94, 4.56, 21.34], [-6.33, 3.38, 20.45], [-1.08, 4.37, 20.69], [-12.73, 0.06, 31.64], [-9.29, 2.71, 31.64], [-10.16, 0.06, 31.72], [-11.85, 2.7, 31.72], [-8.25, 0.06, 30.13], [-13.76, 2.7, 30.13], [-11.01, 1.38, 29.59], [-11.01, 4.02, 29.59], [-8.75, 2.7, 29.21], [-13.26, 0.06, 29.21], [-9.55, 0.06, 27.84], [-12.46, 2.7, 27.83], [-7.31, 1.38, 27.45], [-7.31, 4.02, 27.45], [-10.08, 2.7, 26.94], [-11.93, 0.05, 26.94], [-9.15, 0.19, 25.36], [-12.8, 2.56, 25.3], [-13.89, 5.19, 25.36], [-8.1, 2.87, 25.33], [-11.89, 5.09, 23.81], [-10.01, 2.73, 23.61], [-14.46, 1.07, 23.21], [-14.74, 3.71, 23.25], [-12.42, 2.65, 22.73], [-9.45, 0.08, 22.9], [-13.35, 4.71, 21.43], [-8.7, 3.48, 21.47], [-11.28, 0.85, 21.39], [-11.08, 3.5, 20.48], [-13.66, 2.05, 20.4], [-8.47, 1.02, 20.54]], "relaxed_positions_A": [[-8.42, 4.35, 6.82], [-6.36, 0.93, 6.83], [-7.39, 2.64, 6.68], [-6.13, 3.54, 8.2], [-8.64, 1.74, 8.21], [-9.85, 0.0, 8.14], [-6.14, 0.86, 9.73], [-8.64, 4.42, 9.73], [-7.38, 2.64, 9.73], [-8.63, 1.77, 11.26], [-6.14, 3.51, 11.26], [-7.38, 5.28, 11.26], [-6.14, 0.88, 12.78], [-8.63, 4.4, 12.78], [-9.85, 2.64, 12.78], [-6.14, 3.49, 14.32], [-8.64, 1.75, 14.31], [-7.39, 5.26, 14.31], [-8.63, 4.36, 15.83], [-6.14, 0.84, 15.83], [-7.39, 2.6, 15.85], [-6.12, 3.46, 17.4], [-8.59, 1.67, 17.41], [-9.82, 5.24, 17.37], [-6.14, 0.77, 18.88], [-8.7, 4.16, 18.89], [-7.39, 2.49, 18.93], [-3.5, 4.35, 6.82], [-1.43, 0.93, 6.83], [-2.46, 2.64, 6.68], [-1.21, 3.54, 8.2], [-3.71, 1.74, 8.21], [-4.92, 0.0, 8.14], [-1.22, 0.86, 9.73], [-3.71, 4.42, 9.73], [-2.46, 2.64, 9.73], [-3.7, 1.77, 11.26], [-1.22, 3.51, 11.26], [-2.46, 5.28, 11.26], [-1.21, 0.88, 12.78], [-3.71, 4.4, 12.78], [-4.92, 2.64, 12.78], [-1.21, 3.52, 14.31], [-3.7, 1.76, 14.3], [-2.46, 5.28, 14.31], [-3.72, 4.39, 15.82], [-1.23, 0.9, 15.83], [-2.45, 2.67, 15.83], [-1.2, 3.59, 17.4], [-3.76, 1.78, 17.32], [-4.94, 5.25, 17.35], [-1.26, 1.05, 18.84], [-3.55, 4.46, 18.74], [-2.53, 2.68, 18.8], [-13.35, 4.35, 6.82], [-11.28, 0.93, 6.83], [-12.31, 2.64, 6.68], [-11.06, 3.54, 8.2], [-13.56, 1.74, 8.21], [-0.0, 0.0, 8.14], [-11.06, 0.86, 9.73], [-13.56, 4.42, 9.73], [-12.31, 2.64, 9.73], [-13.55, 1.77, 11.26], [-11.07, 3.51, 11.26], [-12.31, 5.28, 11.26], [-11.06, 0.88, 12.78], [-13.56, 4.4, 12.78], [0.0, 2.64, 12.78], [-11.06, 3.53, 14.3], [-13.55, 1.78, 14.3], [-12.3, 0.02, 14.31], [-13.57, 4.45, 15.82], [-11.04, 0.9, 15.83], [-12.31, 2.67, 15.81], [-11.08, 3.55, 17.35], [-13.6, 1.86, 17.35], [-14.78, 0.08, 17.37], [-11.18, 0.93, 18.74], [-13.46, 4.56, 18.84], [-12.35, 2.72, 18.87], [-5.33, 0.07, 31.69], [-1.89, 2.72, 31.69], [-2.77, 0.07, 31.78], [-4.45, 2.71, 31.78], [-0.85, 0.07, 30.19], [-6.37, 2.71, 30.18], [-3.61, 1.39, 29.65], [-3.61, 4.03, 29.65], [-1.36, 2.71, 29.27], [-5.86, 0.07, 29.27], [-2.16, 0.07, 27.89], [-5.06, 2.71, 27.89], [-14.68, 1.39, 27.5], [-14.69, 4.03, 27.5], [-2.68, 2.71, 26.99], [-4.53, 0.06, 26.99], [-1.76, 5.24, 25.4], [-5.41, 2.82, 25.35], [-6.48, 0.2, 25.38], [-0.73, 2.53, 25.36], [-4.51, 0.28, 23.8], [-2.57, 2.7, 23.55], [-7.34, 1.7, 23.26], [-7.09, 4.33, 23.22], [-5.03, 2.77, 22.78], [-2.07, 0.03, 22.92], [-5.95, 0.77, 21.43], [-1.25, 1.87, 21.43], [-3.69, 1.97, 20.38], [-3.93, 4.55, 21.36], [-6.32, 3.37, 20.45], [-1.07, 4.35, 20.67], [-12.71, 0.07, 31.69], [-9.27, 2.72, 31.69], [-10.15, 0.07, 31.78], [-11.84, 2.71, 31.78], [-8.23, 0.07, 30.19], [-13.75, 2.71, 30.18], [-11.0, 1.39, 29.65], [-10.99, 4.03, 29.65], [-8.74, 2.71, 29.27], [-13.25, 0.07, 29.27], [-9.54, 0.07, 27.89], [-12.45, 2.71, 27.89], [-7.3, 1.39, 27.5], [-7.3, 4.03, 27.5], [-10.07, 2.71, 26.99], [-11.92, 0.06, 26.99], [-9.13, 0.17, 25.4], [-12.79, 2.6, 25.35], [-13.87, 5.24, 25.39], [-8.1, 2.87, 25.37], [-11.88, 5.14, 23.83], [-9.99, 2.76, 23.61], [-14.47, 1.09, 23.2], [-14.71, 3.74, 23.29], [-12.41, 2.64, 22.75], [-9.43, 0.12, 22.93], [-13.34, 4.67, 21.43], [-8.71, 3.5, 21.48], [-11.25, 0.82, 21.38], [-11.07, 3.43, 20.4], [-13.66, 2.0, 20.38], [-8.46, 1.04, 20.56]], "largest_force_eV_per_A": 0.024}, "run_times": ["structure search with the learned potential PET-MAD and D3 (145 atoms): 334 s on 16 vCPUs (AMD EPYC).", "r²SCAN+rVV10 relaxation of a slab in our DFT code, 7 runs (64 to 145 atoms): 95 to 827 s each on 16 vCPUs (AMD EPYC, Intel Xeon).", "r²SCAN+rVV10 single point of a slab in our DFT code, 7 runs (64 to 145 atoms): 23 to 236 s each on 16 vCPUs (AMD EPYC)."]}